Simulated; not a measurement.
{"formula": "Ba2Pt4CuSn3", "space_group": "P-4m2", "property": "Mössbauer parameters", "of": {"nucleus": "119Sn"}, "method": {"name": "r²SCAN", "program": "dft", "known_error": "In our tests its isomer shifts missed 27 measured ones by 0.12 mm/s on average, and its splittings were typically a quarter off, and too large for tin(II)."}, "notes": ["The parameters are for atoms at rest. Velocities are for the γ ray of 23.87 keV. The splitting has the sign of eQVzz, for the excited level's tabulated quadrupole moment Q of −132 mb (Stone, IAEA, INDC(NDS)-0833, 2021). A site's number counts its element's sites in the structure's order.", "The isomer shift is against CaSnO₃ or SnO₂, from the density at the nucleus by a straight line that is fitted to the measured shifts of 27 sites. How well it ranks similar crystals hasn't been tested.", "Spin–orbit coupling is left out, which can move the gradients at and beside Pt and Sn. In our tests it moved some heavy elements' by next to nothing, and Bi's in Bi₂Se₃ by over half."], "structure": {"cell": {"a": 4.66, "c": 10.733}, "sites": [["Ba", "2g", 0, 0.5, 0.256], ["Pt", "1a", 0, 0, 0], ["Pt", "1b", 0.5, 0.5, 0], ["Pt", "2g", 0, 0.5, 0.6227], ["Cu", "1c", 0.5, 0.5, 0.5], ["Sn", "1d", 0, 0, 0.5], ["Sn", "2g", 0, 0.5, 0.8756]], "relaxed_in": "r²SCAN", "starting_structure": "a calculated one from the Alexandria database"}, "values": {"sites": {"Sn1": {"isomer_shift_mm_per_s": 1.87, "quadrupole_splitting_mm_per_s": 0.67, "Vzz_1e21_V_per_m2": -8.06, "asymmetry": 0, "Vzz_axis": "along c"}, "Sn2": {"isomer_shift_mm_per_s": 1.74, "quadrupole_splitting_mm_per_s": 0.19, "Vzz_1e21_V_per_m2": -2.23, "asymmetry": 0.31, "Vzz_axis": "along c (towards a neighbouring Pt)"}}, "mean_isomer_shift_mm_per_s": 1.79}, "ground_state": {"method": "r²SCAN", "program": "dft", "energy_above_hull_meV_per_atom": 63, "magnetic_order": "none"}, "notes_on_the_results": {"notes": ["By Löwdin's projections, Sn1's valence shell holds 1.42 s and 2.76 p electrons, of which the p orbital along the axis of Vzz holds 0.96 electrons, and the two across it 0.90 each on average; Sn2's valence shell holds 1.40 s and 2.72 p electrons, of which the p orbital along the axis of Vzz holds 0.92 electrons, and the two across it 0.90 each on average. These counts move charge from anions to cations, so they compare only between sites with like neighbours, and to about 0.03 electron. In our tests an imbalance of under 0.2 electron followed the gradient poorly. In a few test crystals an s electron was worth about +3.6 mm/s of shift, and a p electron −0.4."]}, "run_times": {"this_property": ["r²SCAN single point with electric field gradients (10 atoms, 1,690 k-points): 38 s on 16 vCPUs (AMD EPYC).", "r²SCAN single point with electric field gradients (10 atoms, 784 k-points): 78 s on 4 vCPUs (AMD EPYC).", "r²SCAN single point (10 atoms, 384 k-points): 57 s on 4 vCPUs (AMD EPYC).", "Together these used 19 vCPU-minutes."]}}